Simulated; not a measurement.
{"formula": "RbYS2", "space_group": "R-3m", "property": "Seebeck coefficient against doping and temperature", "of": {"carriers": "holes"}, "method": {"name": "Boltzmann equation at a constant relaxation time, on r²SCAN's bands with spin–orbit coupling and without rVV10", "program": "The DFT code and BoltzTraP2 26.3.1", "known_error": "In our only tests with gaps over 1 eV in r²SCAN, on three oxides and TiCoSb, whose gaps reach 2.2 eV, it fell short of all 14 measured coefficients, typically by a third."}, "notes": ["BoltzTraP2 interpolated the bands from 257 k-points that symmetry leaves distinct, and misses further points near the edges by about 1 meV.", "Each mass is that of one parabolic band with as many holes and the same conductivity or Seebeck coefficient.", "The values without an axis are for grains of all orientations side by side.", "While one sign of carrier conducts, the coefficient depends on how the relaxation time changes with energy, and not on its length. The second set of values has scattering in proportion to the density of states, which in doped crystals missed measurements by more, nearly always falling short, and sometimes had the wrong sign.", "Doping only moves the Fermi level in the static crystal's bands, which is crude at 10²¹ per cm³. Phonon drag and polarons are left out, and whether the crystal can be so doped or so heated isn't calculated.", "The remaining notes are on the crystal's structure and ground state.", "The gap in r²SCAN+rVV10 is typically 20 to 30% too narrow, by our tests."], "caution": "Some of these results are doubtful; see the notes after them.", "values": {"net_doping_per_cm3": [1e+18, 1e+19, 1e+20, 1e+21], "seebeck_coefficient_microvolt_per_K": {"300 K": [530, 337, 174, 49], "600 K": [655, 458, 268, 114], "900 K": [731, 533, 339, 170]}, "seebeck_coefficient_with_scattering_by_density_of_states_microvolt_per_K": {"300 K": [427, 235, 88, 5], "600 K": [555, 358, 176, 36], "900 K": [629, 432, 239, 77]}, "seebeck_coefficient_by_axis_microvolt_per_K": {"a": {"300 K": [532, 339, 177, 46], "600 K": [655, 457, 267, 107], "900 K": [727, 529, 334, 165]}, "c": {"300 K": [507, 312, 140, 109], "600 K": [665, 468, 288, 194], "900 K": [779, 581, 389, 226]}}, "conductivity_over_relaxation_time_1e18_per_ohm_m_s": {"300 K": [0.029, 0.28, 2.6, 19], "600 K": [0.023, 0.22, 2.2, 17], "900 K": [0.018, 0.18, 1.8, 15]}, "conductivity_over_relaxation_time_by_axis_1e18_per_ohm_m_s": {"a": {"300 K": [0.04, 0.39, 3.6, 28], "600 K": [0.032, 0.32, 3.0, 23], "900 K": [0.025, 0.25, 2.4, 20]}, "c": {"300 K": [0.0064, 0.062, 0.51, 2.6], "600 K": [0.0043, 0.043, 0.4, 3.6], "900 K": [0.004, 0.04, 0.4, 4.0]}}, "fermi_level_below_the_valence_band_top_eV": {"300 K": [-0.09, -0.03, 0.05, 0.19], "600 K": [-0.25, -0.13, 0.0, 0.17], "900 K": [-0.45, -0.27, -0.09, 0.13]}, "conductivity_mass_in_electron_masses": {"300 K": [0.99, 1.0, 1.1, 1.5], "600 K": [1.3, 1.3, 1.3, 1.7], "900 K": [1.6, 1.6, 1.6, 1.9]}, "seebeck_mass_in_electron_masses": {"300 K": [1.3, 1.4, 1.7, 1.7], "600 K": [1.8, 1.8, 1.8, 2.1], "900 K": [2.1, 2.1, 2.1, 2.5]}, "highest_power_factor_over_relaxation_time_1e10_W_per_m_K2_s": {"300 K": 9.1, "600 K": 22, "900 K": 43}, "doping_at_that_power_factor_per_cm3": {"300 K": 3e+20, "600 K": 6e+20, "900 K": 1e+21}, "seebeck_coefficient_at_that_power_factor_microvolt_per_K": {"300 K": 120, "600 K": 145, "900 K": 170}, "gap_of_these_bands_eV": 2.66}, "structure": {"cell": {"a": 4.046, "c": 22.828}, "sites": [["Rb", "3a", 0, 0, 0], ["Y", "3b", 0, 0, 0.5], ["S", "6c", 0, 0, 0.2313]], "relaxed_in": "r²SCAN+rVV10", "starting_structure": "a measured one from the Crystallography Open Database"}, "ground_state": {"method": "r²SCAN+rVV10", "program": "dft", "energy_above_hull_meV_per_atom": 0, "magnetic_order": "none"}, "notes_on_the_results": {"notes": ["The bands have a gap of 2.66 eV, against a gap of 2.69 eV without spin–orbit coupling.", "Within 0.3 eV of their top, the valence bands have maxima at Γ (one valley), at Γ (one valley, 0.06 eV lower) and at Γ (one valley, 0.29 eV lower).", "The highest power factor is sought among the dopings of 10¹⁷ to 10²¹ per cm³ that give the coefficient the carriers' own sign, and leave the Fermi level within 0.5 eV of the gap. At 900 K it is still rising at one of those limits."]}, "run_times": {"this_property": ["r²SCAN single point, 2 runs (4 atoms): 4 s (100 k-points) and 6 s (392 k-points) on 4 vCPUs (AMD EPYC).", "r²SCAN single point with band energies, 2 runs (4 atoms, 100 k-points): 4 s (bands at 8 k-points) and 6 s (bands at 68 k-points) on 4 vCPUs (AMD EPYC).", "r²SCAN+SOC single point with band energies (4 atoms, 100 k-points, bands at 48 k-points): 15 s on 4 vCPUs (Intel Xeon).", "r²SCAN+SOC single point with band energies, 2 runs (4 atoms, 100 k-points): 6 s (bands at 106 k-points) and 8 s (bands at 143 k-points) on 16 vCPUs (AMD EPYC).", "BoltzTraP2, band interpolation and Boltzmann transport (4 atoms, 4 bands, 257 irreducible k-points): 7 s on 4 vCPUs (AMD EPYC).", "BoltzTraP2, band interpolation and search for valleys (4 atoms, 4 bands, 257 irreducible k-points): 5 s on 4 vCPUs (AMD EPYC).", "Together these used 6.9 vCPU-minutes."]}}